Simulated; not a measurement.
{"property": "binding of a point defect to a dislocation", "host": "SiC", "host_structure": "zinc-blende", "dislocation": "90° Shockley partial", "burgers_vector": "1/6⟨112⟩, 1.78 Å long", "line": "⟨110⟩", "glide_plane": "{111}", "core": "Si core", "form": "glide set, with the double-period reconstruction", "defect": "W in place of Si", "series": ["Substitutes for Si, and its vacancy, at the 90° Shockley partial (Si core; double period) in 3C-SiC, by defect", "W in place of Si at the dislocations of 3C-SiC, by dislocation"], "definition": "The defect's energy in the perfect crystal less that at its best place found at the core, each over the same cell without it, so that a positive value means attraction. The defect is defined by the atoms added and removed, and may take any shape. The main value has the Fermi level at the middle of each method's own gap, and on each side the charge that HSE06 makes stable there, among those found. The cores' own bands keep their filling.", "cell": "A periodic cell of 576 atoms, 12.3 Å long along the line, has two straight dislocations of opposite sign, joined by a ribbon of intrinsic stacking fault. Each lies 15 Å from the nearest other, and the cell was strained to cancel its mean stress, except along the line. The two cores are chemically unlike. One dislocation takes the defect.", "method": "Plane-wave PAW DFT in our DFT code, at 0 K, with no vibrations or spin–orbit coupling. Every run has a cutoff of 330 eV (the middle of its fade, and below the program's default for many elements) and Gaussian smearing of 0.01 eV. r²SCAN relaxed the structures, at its own lattice. The values in HSE06 and a dielectric-dependent r²SCAN hybrid (15.3% exact exchange, which is 1/ε∞ in r²SCAN) are single points on those. Each supercell's energy follows our DFT code's search for lower electronic states, magnetic ones included. The reference is a perfect supercell of 576 atoms with the same length along the line. Forces are under 0.02 eV/Å, at the k-point (¼, ¼, ¼). Charged cells have Kumagai and Oba's correction, with r²SCAN's static permittivity (a mean of 9.8), and the two cells are aligned by the potential at the atoms farthest from the cores. A charge counts only where our own test finds its carriers bound to the defect, and not spread through the cell or along a core. A carrier that only a hybrid's own relaxation would trap is missed.", "search": "At the core the learned potential PET-MAD made 64 relaxations, from unlike sites and from random leaps. At each charge of the main search another learned potential relaxed 44 starts. DFT relaxed 20 structures: the lowest of those and some sites picked for their strain or bonding, and at other charges its own lowest and some with a bond opened. The perfect crystal was searched likewise, with 4 in DFT.", "known_errors": "This kind of calculation missed its small check against measurements. In Si, r²SCAN binds neutral O 44% and neutral B 90% more strongly than measured, and neutral Au 53% more weakly, though measurements average over sites. A weaker check of sites, mostly against images of nitride alloys, passed with 9 of 10: in eight cases in GaN, AlN and diamond (four from one experiment) r²SCAN puts the solute on the observed side of the core, as its size alone would, and in GaN it picks the dislocation that gathers more Al, but not the one that gathers more Mg. Binding energies in other hosts, and the charge levels, are unchecked. In 15 repeats, a cell with 1.8 times the atoms changed r²SCAN's binding by 0.025 eV (3%) on average, and by up to 0.08 eV (20%) for a charged dopant in GaAs. In 5, a longer line changed it by 0.016 eV (1%) on average. In 29 random cases, two searches from different seeds, one twice as wide and neither with exchanges of atoms, gave main values within 0.05 eV in 25. For a vacancy and an interstitial in SiC they differed by 0.6 and 0.7 eV (19 and 66%). In 6 cases the energy at some charge differed by over 0.1 eV, so the other charges and the levels are less sure. On 67 bindings in 14 semiconductors, r²SCAN in VASP differed by 0.024 eV (2%) on average, and at most by 0.18 eV (43%), for Cu in InP. That leaves out five in which VASP ended in another spin state, and those in which it gave no value. In 58 tests of r²SCAN, PBEsol and RPBE on small cells, these settings gave forces within 0.5% of those at 600 eV with the default cores.", "charge": {"at_the_core": 1, "in_the_perfect_crystal": 1}, "binding_energy_eV": {"r²SCAN": 1.07, "HSE06": 1.01, "dielectric-dependent r²SCAN hybrid": 1.06}, "agreement": "All find attraction. They span 0.06 eV, or 6% of their mean size.", "by_charge": {"+3": {"r²SCAN at the core": "4 C at 1.96–2.02 Å, 1.0 μB, but not stable while the clean core is neutral, so the core itself may hold these carriers", "r²SCAN in the perfect crystal": "not calculated"}, "+2": {"r²SCAN at the core": "4 C at 1.96–2.03 Å, 0.0 μB", "r²SCAN in the perfect crystal": "4 C at 1.95 Å, 0.0 μB", "binding_eV": {"r²SCAN": 0.74, "HSE06": 0.65}}, "+1": {"r²SCAN at the core": "4 C at 2.00–2.05 Å, 1.0 μB", "r²SCAN in the perfect crystal": "4 C at 1.99 Å, 1.0 μB", "binding_eV": {"r²SCAN": 1.07, "HSE06": 1.01}}, "0": {"r²SCAN at the core": "4 C at 2.02–2.10 Å, 2.0 μB", "r²SCAN in the perfect crystal": "4 C at 2.03 Å, 2.0 μB", "binding_eV": {"r²SCAN": 1.24, "HSE06": 1.25}}, "−2": {"r²SCAN at the core": "leaves electrons in a band", "r²SCAN in the perfect crystal": "leaves electrons in a band"}}, "charge_levels": {"about": "Transitions between the charges that count, in eV above the perfect crystal's valence edge, so with no shallow, hydrogen-like ones. HSE06 has only the charges that r²SCAN makes stable in or near its gap, at the core or in the crystal. The core's are given only within the window in which the clean core stays neutral, as judged by the clean array's bands and by opening a bond to trap two carriers.", "r²SCAN": {"crystal's_gap": 1.72, "in_the_perfect_crystal": {"+2/+1": 0.81, "+1/0": 1.39}, "window": [0.52, 1.72], "at_the_core": {"+1/0": 1.22}, "binding_eV_with_the_Fermi_level_at_the_window's_ends": [0.77, 1.24]}, "HSE06": {"crystal's_gap": 2.23, "in_the_perfect_crystal": {"+2/+1": 1.1, "+1/0": 1.76}, "window": [0.64, 2.23], "at_the_core": {"+2/+1": 0.74, "+1/0": 1.52}, "binding_eV_with_the_Fermi_level_at_the_window's_ends": [0.65, 1.25]}}, "by_place": {"about": "r²SCAN's binding at each unlike place that it relaxed, with the charge 0 there and in the perfect crystal.", "columns": ["x from the core's middle (Å)", "y", "the clean site's volume (% over the crystal's)", "nearest atoms", "binding (eV)"], "rows": [[-0.3, -1.8, 9.2, "4 C at 2.02–2.10 Å", 1.24], [-0.3, 0.6, 11.7, "3 C at 1.90–2.07 Å, with 0 μB, for 2 in the crystal", 1.07], [-0.3, -1.8, 7.7, "4 C at 2.03–2.12 Å", 1.01], [2.4, -1.8, 4.7, "4 C at 2.02–2.11 Å", 0.86], [-0.4, 0.7, 10.9, "3 C at 2.00–2.05 Å", 0.82], [2.4, 0.7, 13.9, "3 C at 1.90–2.03 Å, with 0 μB, for 2 in the crystal", 0.5], [6.8, -7.0, 0.2, "4 C at 2.02–2.04 Å", 0.02, "between the dislocations"], [-1.2, 3.1, -5.2, "4 C at 1.99–2.03 Å", -0.41]]}, "structures_in_r²SCAN": {"about": "Of the main states. Atoms are given in Å from the guest, with z along the line, and at the core y normal to {111}. The crystal's nearest neighbours are 1.89 Å apart. A Löwdin charge depends on its basis, and suits only a comparison of the two places.", "clean_core": {"period_ang": 6.16, "in_6.16_ang_of_line": {"rings_of_3_4_5_or_7_atoms": {"5": 4, "7": 8}, "atoms_without_their_four_usual_neighbours": {"Si bonded to 3 C and 1 Si": 4}}, "shortest_and_longest_bonds_ang": {"Si–C": [1.84, 2.04], "Si–Si": [2.34, 2.34]}, "least_and_greatest_bond_angle_deg": [94, 134]}, "at_the_core": {"ang_from_the_core's_middle": 1.9, "side": "away from the extra half-plane (stretched)", "clean_site's_Voronoi_volume_percent_over_the_crystal's": 9.2, "clean_site's_neighbours": {"C": 4}, "electron's_potential_energy_at_the_clean_site_over_the_far_atoms'_eV": -0.41, "nearest_atoms": "4 C at 2.00–2.05 Å", "ang_off_its_site": 0.05, "host_atoms_that_moved_over_0.3_bonds": 0, "Lowdin_charge_e": 1.18, "moment_added_to_the_cell_muB": 1.0, "guest's_Hirshfeld_moment_muB": 0.68, "charge_correction_eV": 0.1, "atoms": ["W 0.00 0.00 0.00", "C -0.59 1.90 -0.17", "C -1.90 -0.71 0.09", "C 1.14 -0.66 -1.54", "C 1.13 -0.70 1.57", "Si 0.45 2.59 1.23", "Si 0.26 -0.01 3.11", "Si 0.26 0.00 -3.11", "Si -1.74 -2.62 0.07", "Si 1.03 -2.61 -1.49", "Si -2.81 -0.04 -1.49", "Si 1.04 -2.62 1.58", "Si -2.78 -0.03 1.66", "Si -0.27 2.63 -1.91", "Si 3.02 -0.06 -1.47"]}, "in_the_perfect_crystal": {"nearest_atoms": "4 C at 1.99 Å", "ang_off_its_site": 0.0, "host_atoms_that_moved_over_0.3_bonds": 0, "Lowdin_charge_e": 1.16, "moment_added_to_the_cell_muB": 1.0, "guest's_Hirshfeld_moment_muB": 0.67, "charge_correction_eV": 0.11, "atoms": ["W 0.00 0.00 0.00", "C -0.02 1.99 -0.02", "C 0.94 -0.69 1.61", "C -1.88 -0.65 0.02", "C 0.96 -0.66 -1.61", "Si -0.01 0.00 3.12", "Si -0.01 0.01 -3.12", "Si 1.81 2.54 0.00", "Si -1.79 -2.55 0.00", "Si -0.91 2.55 1.57", "Si 2.71 0.00 1.55", "Si -2.70 0.01 -1.57", "Si 0.90 -2.56 -1.55", "Si -2.72 0.01 1.58", "Si -0.92 2.56 -1.59", "Si 0.90 -2.58 1.56", "Si 2.73 0.01 -1.56"]}}, "run_times": ["r²SCAN relaxation of the host alone in the dipole's cell, with a search for lower electronic states, in our DFT code (576 atoms): 19 s on one H100.", "a search of a defect's sites and shapes, with the learned potential PET-MAD, 2 runs (576 atoms): 334 to 337 s each on 16 vCPUs (AMD EPYC).", "r²SCAN relaxation of the defect in the dipole's cell, with a search for lower electronic states, in our DFT code, 20 runs (576 atoms): 25 to 175 s each on one H100.", "relaxations with a learned potential, and not DFT, 9 runs (576 atoms): 3 to 14 s each on one shared H100.", "HSE06 single point of the defect in the dipole's cell, with a search for lower electronic states, in our DFT code, 4 runs (576 atoms): 35 to 50 s each on one H100.", "HSE06 single point of the host alone in the dipole's cell, with a search for lower electronic states, in our DFT code (576 atoms): 29 s on one H100.", "r²SCAN relaxation of carriers that the clean core traps, in the dipole's cell, with a search for lower electronic states, in our DFT code, 2 runs (576 atoms): 20 to 21 s each on one H100.", "HSE06 single point of carriers that the clean core traps, in the dipole's cell, with a search for lower electronic states, in our DFT code (576 atoms): 29 s on one H100.", "dielectric-dependent r²SCAN hybrid single point of the defect in the dipole's cell, with a search for lower electronic states, in our DFT code (576 atoms): 67 s on one H100.", "dielectric-dependent r²SCAN hybrid single point of the host alone in the dipole's cell, with a search for lower electronic states, in our DFT code (576 atoms): 43 s on one H100.", "r²SCAN relaxation of the host alone in the perfect supercell, with a search for lower electronic states, in our DFT code (576 atoms): 245 s on 16 vCPUs (AMD EPYC).", "r²SCAN relaxation of the defect in the perfect supercell, with a search for lower electronic states, in our DFT code, 4 runs (576 atoms): 22 to 106 s each on one H100.", "HSE06 single point of the defect in the perfect supercell, with a search for lower electronic states, in our DFT code, 3 runs (576 atoms): 34 to 95 s each on one H100.", "HSE06 single point of the host alone in the perfect supercell, with a search for lower electronic states, in our DFT code (576 atoms): 29 s on one H200.", "dielectric-dependent r²SCAN hybrid single point of the defect in the perfect supercell, with a search for lower electronic states, in our DFT code (576 atoms): 100 s on one H100.", "dielectric-dependent r²SCAN hybrid single point of the host alone in the perfect supercell, with a search for lower electronic states, in our DFT code (576 atoms): 36 s on one H200."]}